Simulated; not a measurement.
{"title": "On bare α-Al₂O₃(0001), TiCl₄ converts the oxide: one Al atom leaves with Cl ligands, and the rest of the reagent stays", "sort": "conversion", "process": "A model of a step in thermal atomic layer etching. Materials and reagents are varied systematically, so this pair needn't be a known or workable etch.", "surface": "bare α-Al₂O₃(0001). The reacting atom is one of the top Al atoms, chosen for its low coordination. It starts with 3 O as neighbours.", "notation": "Each energy is that of its equation's right side less the left, so it's negative where energy is released. What isn't in square brackets is a gas.", "series": [{"series": "On oxides, TiCl₄ converts the oxide: a metal atom leaves with Cl ligands, and the rest of the reagent stays", "what_changes": "the surface", "here": "bare α-Al₂O₃(0001)"}, {"series": "On bare α-Al₂O₃(0001), a reagent converts the oxide: one Al atom leaves with Cl ligands, and the rest of the reagent stays", "what_changes": "the reagent", "here": "TiCl₄"}, {"series": "On bare α-Al₂O₃(0001), MCl₄ converts the oxide: one Al atom leaves with Cl ligands, and the rest of the reagent stays", "what_changes": "the central atom M", "here": "Ti"}], "method": {"slab": "The slab was cut from the bulk crystal, with 4 Al–O₃–Al layers, of which the lowest is held. Its back is bare and relaxed. For this record DFT relaxed all but the 35 held atoms of the slab's 140 (Al₅₆O₈₄), in a periodic cell of 12.58 by 12.58 Å at 120° (1.37 nm²) that is 27.5 Å high.", "dft": "Plane-wave PAW DFT in our DFT code, with a cutoff of 570 eV (around which the plane waves fade out), the Γ point alone, Gaussian smearing of 0.02 eV and a dipole correction. Each gas is one molecule in a box, at the same cutoff. Structures were converged on r²SCAN+rVV10's own forces, to 0.03 eV/Å unless a doubt says otherwise, by our optimiser, in which a learned potential only chooses the next point. Each energy is then a single point with a search for lower electronic states, magnetic ones included. The values in HSE06-D3(BJ), rev-vdW-DF2, RPBE and ωB97M-V are such single points on r²SCAN+rVV10's structures, and not those methods' own minima or saddles. RPBE has no dispersion term, so can put a state that dispersion binds, as it does a large adsorbed molecule, far too high.", "search": "Each changed surface was searched with the potential PET-MAD-S 1.6, learned from r²SCAN without spin, with D3(BJ) added, in 432 relaxations from random starts, short hot dynamics, ligands placed anew and hops of anions. Only forms in which every ligand is whole and bonded to some metal atom or the new centre, and no other metal atom has moved by over 1.6 Å, were counted. Those counts include a deeper search, from new starts and with more moves of anions, for the surface with 1 Ti in place of its Al atom, and 1 Cl adsorbed. Molecules' shapes and spins were searched with the learned potential OrbMol-v2. DFT relaxed the lowest one or few of each, and its own lowest is given. A lower form may exist."}, "known_errors": ["This sort of step hasn't been checked against measurements on surfaces.", "A search with twice the effort and another seed led DFT to a form of one of the changed surfaces over 0.1 eV lower in 11 of 46 repeated cases (by up to 1.33 eV). Those repeats were made without any deeper search. On halides, slabs with 1.5 to 2.1 times the atoms changed 12 cases' energies by 0.076 eV on average (2.1% of their mean size), and by at most 0.22. VASP, on the same structures and where it found the same total moments, changed 26 cases' energies by 0.035 eV on average (1.3% of their mean size), and by at most 0.18. A finer k-mesh changed 24 cases' energies by 0.007 eV on average (0.2% of their mean size), and by at most 0.08.", "With two or more ligands on the atom, one search alone can miss a far lower form. ", "Molecules and crystals passed our check of the changes between like cases, against measured or tabulated enthalpies, which include the vibrations that these energies lack. r²SCAN+rVV10's mean errors, with their shares of the enthalpies' mean size, were 0.17 eV (5%) for 19 sublimations of halides, 0.10 eV (9%) for 13 gaseous dimers and adducts, 0.31 eV (33%) for 9 gas reactions that each exchange two to four F for Cl (half of it from InF₃ alone) and 0.33 eV (35%) for 4 reactions that form gaseous acetylacetonates. In the first two groups its values mostly lie above the enthalpies. On r²SCAN+rVV10's structures the four shares were 4, 8, 50 and 52% in HSE06-D3(BJ); 11, 10, 39 and 46% in rev-vdW-DF2; 43, 42, 41 and 53% in RPBE; 4, 5, 35 and 24% in ωB97M-V.", "Energies are electronic ones, extrapolated to no smearing, with no zero-point, thermal or entropy terms and no spin–orbit coupling. They hold for this slab and coverage, and the slab's size wasn't varied for this case.", "These are differences between minima. No barrier was calculated, nor any decomposition of the ligands, and each gas is the one written molecule, though some would condense or form larger ones.", "A conversion counts from the free reagent and the bare surface, so it includes the binding of all that stays. The merely adsorbed reagent may lie far lower, so a negative value doesn't show that the oxide is etched."], "values": [{"quantity": "energy of the conversion", "definition": "[the starting surface] + TiCl₄ → [the surface with 1 Ti in place of its Al atom, and 1 Cl adsorbed] + AlCl₃", "eV": {"r²SCAN+rVV10": -0.71, "HSE06-D3(BJ)": -0.9, "rev-vdW-DF2": -0.68, "RPBE": -0.77, "ωB97M-V": -0.87}, "agreement": "The 4 methods with dispersion agree on the sign, and span 0.22 eV, or 31% of r²SCAN+rVV10's value. RPBE, without dispersion, has the same sign as r²SCAN+rVV10."}], "states": {"about": "All of these are r²SCAN+rVV10's, unless a key names another method. An atom's number is its place in the cell, and a bonded neighbour is any atom within about 1.3 times the sum of the covalent radii. A slab's gap and edges are those of the whole thin slab at its k-points, surface states and underside included, so they aren't the material's own. Where a molecule has no bound empty level, its LUMO is a state of its box. The dipole is the whole cell's, and is positive where its positive end is on top. Numbers differ from state to state. Positions are those of the reacting atom, its ligands and their bonded neighbours, or of the atoms around a vacancy, with the vacuum along +z.", "each": [{"state": "the starting surface", "formula": "Al₅₆O₈₄", "bonded_neighbours_Å": {"Al139": "O130 1.69, O126 1.69, O118 1.69"}, "bonds_that_tie_it_to_the_surface_Å": {"Al139": [1.69, 1.69, 1.69]}, "bader_charges_e": {"Al139": 2.55}, "gap_eV": {"r²SCAN+rVV10": 5.37, "HSE06-D3(BJ)": 6.18}, "band_edges_from_the_vacuum_eV": {"r²SCAN+rVV10": {"highest_filled": -6.65, "lowest_empty": -1.28}, "HSE06-D3(BJ)": {"highest_filled": -7.37, "lowest_empty": -1.19}}, "dipole_e_Å": 0.01, "positions_Å": "O118 10.56 3.56 12.62; O126 8.71 5.81 12.62; O130 7.69 3.08 12.62; Al139 8.98 4.15 12.76"}, {"state": "TiCl₄", "formula": "TiCl₄", "bonded_neighbours_Å": {"Ti1": "Cl3 2.17, Cl4 2.17, Cl5 2.17, Cl2 2.17"}, "bader_charges_e": {"Ti1": 2.03, "Cl5": -0.51}}, {"state": "the surface with 1 Ti in place of its Al atom, and 1 Cl adsorbed", "formula": "Al₅₅TiO₈₄Cl", "other_starts_relaxed_by_dft_lie_higher_by_eV": [0.39], "bonded_neighbours_Å": {"Ti140": "O118 1.79, O126 1.79, O130 1.79, Cl141 2.24"}, "bonds_that_tie_it_to_the_surface_Å": {"Ti140": [1.79, 1.79, 1.79]}, "ligands'_bonds_to_metal_atoms_Å": ["Cl: Cl141–Ti140 2.24"], "bader_charges_e": {"Ti140": 2.24, "Cl141": -0.65}, "gap_eV": {"r²SCAN+rVV10": 4.6, "HSE06-D3(BJ)": 5.89}, "band_edges_from_the_vacuum_eV": {"r²SCAN+rVV10": {"highest_filled": -7.21, "lowest_empty": -2.61}, "HSE06-D3(BJ)": {"highest_filled": -7.93, "lowest_empty": -2.04}}, "dipole_e_Å": -0.41, "positions_Å": "O118 10.51 3.58 12.61; O126 8.72 5.75 12.61; O130 7.73 3.12 12.61; Ti140 8.98 4.15 13.37; Cl141 8.99 4.15 15.61"}, {"state": "AlCl₃", "formula": "AlCl₃", "bonded_neighbours_Å": {"Al1": "Cl3 2.07, Cl2 2.07, Cl4 2.07"}, "bader_charges_e": {"Al1": 2.44, "Cl2": -0.81, "Cl3": -0.81, "Cl4": -0.81}, "homo_lumo_gap_eV": {"r²SCAN+rVV10": 6.52, "HSE06-D3(BJ)": 7.15}, "positions_Å": "Al1 7.82 7.93 7.70; Cl2 9.74 7.46 7.12; Cl3 6.27 7.79 6.35; Cl4 7.44 8.53 9.64"}]}, "run_times": ["r²SCAN+rVV10 relaxation in our DFT code, with the learned potential PET-MAD choosing the steps, 3 runs (140 to 141 atoms): 36 to 45 s each on 16 vCPUs (AMD EPYC).", "r²SCAN+rVV10 single point in our DFT code, with a search for lower electronic states, 3 runs (140 to 141 atoms): 47 to 68 s each on 16 vCPUs (AMD EPYC).", "search for low forms with the learned potential PET-MAD and D3(BJ), 4 runs (141 to 142 atoms): 1,560 to 5,005 s each on 16 vCPUs (AMD EPYC, Intel Xeon).", "search for low forms with the learned potential PET-MAD and D3(BJ) (140 atoms): 2,277 s on 32 vCPUs (Intel Xeon).", "rev-vdW-DF2 single point in our DFT code, with a search for lower electronic states, 2 runs (140 to 141 atoms): 32 to 35 s each on 16 vCPUs (AMD EPYC).", "RPBE single point in our DFT code, with a search for lower electronic states, 2 runs (140 to 141 atoms): 20 to 34 s each on 16 vCPUs (AMD EPYC).", "HSE06-D3(BJ) single point in our DFT code, with a search for lower electronic states, 2 runs (140 to 141 atoms): 16 to 18 s each on one H200.", "ωB97M-V single point in our DFT code, with a search for lower electronic states, 2 runs (140 to 141 atoms): 20 to 24 s each on one H200.", "search for a molecule's low forms with the learned potential OrbMol-v2, 2 runs (4 to 5 atoms): 10 to 16 s each on 8 vCPUs (AMD EPYC).", "r²SCAN+rVV10 relaxation of a molecule in our DFT code, with the learned potential OrbMol-v2 choosing the steps, 2 runs (4 to 5 atoms): 15 s each on 16 vCPUs (AMD EPYC).", "r²SCAN+rVV10 single point of a molecule in our DFT code, with a search for lower electronic states, 2 runs (4 to 5 atoms): 30 to 44 s each on 8 vCPUs (AMD EPYC).", "rev-vdW-DF2 single point of a molecule in our DFT code, with a search for lower electronic states, 2 runs (4 to 5 atoms): 22 to 27 s each on 8 vCPUs (AMD EPYC).", "RPBE single point of a molecule in our DFT code, with a search for lower electronic states, 2 runs (4 to 5 atoms): 10 to 11 s each on 8 vCPUs (AMD EPYC).", "HSE06-D3(BJ) single point of a molecule in our DFT code, with a search for lower electronic states (5 atoms): 10 s on one H100.", "ωB97M-V single point of a molecule in our DFT code, with a search for lower electronic states (5 atoms): 16 s on one H200.", "HSE06-D3(BJ) single point of a molecule in our DFT code, with a search for lower electronic states (4 atoms): 23 s on 8 vCPUs (AMD EPYC).", "ωB97M-V single point of a molecule in our DFT code, with a search for lower electronic states (4 atoms): 54 s on 8 vCPUs (AMD EPYC)."]}